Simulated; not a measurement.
{"formula": "Li5PaSe5", "space_group": "C2/m", "property": "electric field gradients and quadrupole couplings", "method": {"name": "r²SCAN", "program": "dft", "known_error": "In our tests on 74 crystals, 83 quadrupole couplings of various elements lay typically 10% from the measured ones, and within 25% four times in five, though small ones can be far off."}, "notes": ["The gradients are for atoms at rest. Vzz is the tensor's principal value of largest size. A coupling is the size of eQVzz/h, for the isotope's tabulated quadrupole moment Q (Stone, IAEA, INDC(NDS)-0833, 2021). A site's number counts its element's sites in the structure's order. The gradients are calculated with harder PAW data than usual, which can change the gradients at elements other than Pa by about a tenth.", "Spin–orbit coupling is left out, which can move the gradients at and beside Pa. In our tests it moved some heavy elements' by next to nothing, and Bi's in Bi₂Se₃ by over half.", "The remaining notes are on the crystal's structure and ground state.", "Few compounds of Pa have been made, so a missing competing phase is likelier than usual.", "The gap in r²SCAN is typically 20 to 30% too narrow, by our tests.", "With spin–orbit coupling a gap in r²SCAN is usually too narrow, so it needn't be nearer the real one than the gap without."], "structure": {"cell": {"a": 12.747, "b": 5.543, "c": 7.766, "beta": 109.97}, "sites": [["Li", "2a", 0, 0, 0], ["Li", "4i", 0.3069, 0, 0.1785], ["Li", "4i", 0.3086, 0, 0.6335], ["Pa", "2c", 0, 0, 0.5], ["Se", "2d", 0, 0.5, 0.5], ["Se", "4i", 0.1512, 0, 0.3178], ["Se", "4i", 0.1697, 0, 0.8304]], "relaxed_in": "r²SCAN", "starting_structure": "a calculated one from the Alexandria database"}, "values": {"sites": {"Li1": {"Vzz_1e21_V_per_m2": 0.22, "asymmetry": 0.68, "isotope": "7Li", "quadrupole_coupling_size_MHz": 0.21, "highest_NQR_line_MHz": 0.113}, "Li2": {"Vzz_1e21_V_per_m2": 0.052, "asymmetry": 0.41, "isotope": "7Li", "quadrupole_coupling_size_MHz": 0.05, "highest_NQR_line_MHz": 0.026}, "Li3": {"Vzz_1e21_V_per_m2": 0.033, "asymmetry": 0.21, "isotope": "7Li", "quadrupole_coupling_size_MHz": 0.031, "highest_NQR_line_MHz": 0.016}, "Pa": {"Vzz_1e21_V_per_m2": 13.3, "asymmetry": 0.23, "Vzz_axis": "along b (towards a neighbouring Se)"}, "Se1": {"Vzz_1e21_V_per_m2": -1.89, "asymmetry": 0.77}, "Se2": {"Vzz_1e21_V_per_m2": 4.27, "asymmetry": 0.67}, "Se3": {"Vzz_1e21_V_per_m2": -4.2, "asymmetry": 0.43}}}, "ground_state": {"method": "r²SCAN", "program": "dft", "energy_above_hull_meV_per_atom": 41, "magnetic_order": "none"}, "run_times": {"this_property": ["r²SCAN single point with electric field gradients (11 atoms, 180 k-points, 800 eV cutoff): 96 s on 4 vCPUs (Intel Xeon)."]}}